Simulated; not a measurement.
{"formula": "YFe4P2", "space_group": "P4_2/mnm", "property": "electric field gradients and quadrupole couplings", "method": {"name": "r²SCAN", "program": "dft", "known_error": "In our tests on 74 crystals, none a known magnet or with a U, 83 quadrupole couplings lay typically 10% from the measured ones, but small ones can be far off, and in four salts with nearly degenerate d orbitals Fe's Mössbauer splittings were mostly 1.6 to 3 times too large."}, "notes": ["The gradients are for atoms at rest. Vzz is the tensor's principal value of largest size.", "The gradients are those of the magnetic state, whose order, uneven filling of the orbitals or slight distortion can give a site a gradient or an asymmetry that the structure's symmetry forbids. Where it makes a site's atoms differ, the largest is given.", "The remaining notes are on the crystal's structure and ground state.", "r²SCAN puts the magnetic metals Cr, Fe and Co too low in energy beside many of their compounds, so one that has been made can seem unstable, most of all where that element is among its competing phases.", "r²SCAN can give a metal moments that are too large, or that the real one lacks, and can choose the wrong order."], "caution": "Some of these results are doubtful; see the notes after them.", "values": {"sites": {"Y": {"Vzz_1e21_V_per_m2": 2.49, "asymmetry": 0.07}, "Fe": {"Vzz_1e21_V_per_m2": -1.22, "asymmetry": 0.92, "Vzz_axis": "at right angles to c (towards a neighbouring Fe)"}, "P": {"Vzz_1e21_V_per_m2": 1.53, "asymmetry": 0.94}}}, "structure": {"cell": {"a": 7.343, "c": 3.604}, "sites": [["Y", "2a", 0, 0, 0], ["Fe", "8i", 0.1583, 0.5838, 0], ["P", "4f", 0.2852, 0.2852, 0]], "relaxed_in": "r²SCAN", "starting_structure": "a calculated one, made by putting other elements into a structure from the Materials Project or the Crystallography Open Database and relaxing it with the learned potential PET-OMat"}, "ground_state": {"method": "r²SCAN", "program": "dft", "energy_above_hull_meV_per_atom": 40, "magnetic_order": "ferromagnetic"}, "notes_on_the_results": {"notes": ["By Löwdin's projections, Fe's d orbitals hold 6.77 electrons, and dxy + dx²−y² − (dxz + dyz)/2 − dz² is −0.03, with z along the axis of Vzz. These counts move charge from anions to cations, so they compare only between sites with like neighbours, and to about 0.03 electron. A positive imbalance makes Vzz more positive, but uneven p orbitals, which aren't counted, often outweigh it.", "At Y and P, a coarser mesh of k-points may change the gradient by up to a quarter, or by 0.04 × 10²¹ V/m² where it is small.", "Where the asymmetry is near 1, Vzz's sign and axis say little."]}, "run_times": {"this_property": ["r²SCAN single point with electric field gradients, 2 runs (14 atoms, spin-polarised): 23 s (448 k-points) and 44 s (980 k-points) on 16 vCPUs (AMD EPYC).", "r²SCAN single point (14 atoms, 448 k-points, spin-polarised): 30 s on 16 vCPUs (AMD EPYC).", "Together these used 26 vCPU-minutes."]}}